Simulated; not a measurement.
{"formula": "K3Er2YS6", "space_group": "C2/m", "property": "relaxed structure and formation energy", "method": {"name": "r²SCAN+rVV10", "program": "our DFT code"}, "notes": ["A learned potential took the relaxation's first steps, and DFT finished it. No distortion of lower symmetry was looked for, except any that an order of spins or orbitals brings, so the crystal may be unstable against one.", "The hull is built from a list of measured and predicted phases of these elements, in the same method. Most of those were relaxed by a learned potential and then loosely by DFT, which in a few left the potential's cell as it was.", "A label such as K1 counts that element's sites, in the structure's order.", "The formation energy is relative to bcc K, hcp Er (taken without spin, though weak 5d moments would lower that metal by about 20 meV per atom in r²SCAN with 4f frozen), hcp Y (ferromagnetic in r²SCAN+rVV10, unlike the real metal; the moments lower that metal by about 40 meV per Y atom) and orthorhombic S₈.", "Our list of phases has no other structure of this formula, so none was compared.", "Er is calculated as trivalent, with its 4f electrons held in the core, so their moment and levels are left out. Its PAW file is pslibrary's, regenerated with an added f projector that was set by agreement with VASP.", "Holding 4f in the core leaves false steps in formation energy from one lanthanide to the next. The energy above the hull mostly cancels these steps. A frozen 4f shell overstates the lanthanides' contraction. In our r²SCAN tests against measured cells, insulators' volumes were typically 2% too large with Pr or Nd and 1 to 2% too small with Dy to Tm, against 0.5% too large with Y, La or Lu.", "The gap in r²SCAN+rVV10 is usually too narrow, but the 4f levels that are left out, above all Pr's and Tb's, can really lie inside a wide gap, and make the real one narrower still."], "values": {"formation_energy_eV_per_atom": -2.207, "energy_above_hull_meV_per_atom": 0, "band_gap_eV": 2.66, "gap_is_direct": false, "least_direct_gap_eV": 3.08, "density_g_per_cm3": 4.05, "volume_Å3_per_atom": 25.08, "magnetic_order_without_4f_moments": "none", "dimensions_of_bonding": 3, "is_polar": false, "nearest_neighbours_Å": {"Er–S": 2.73, "Y–S": 2.75, "K–S": 3.14}, "neighbours": {"K1": "6 S (2 at 3.14 and 4 at 3.16 Å) [KS₆ octahedron, angles 78 to 102°]", "K2": "6 S (2 at 3.15 and 4 at 3.16 Å) [KS₆ octahedron, angles 78 to 102°]", "Er": "6 S at 2.73 Å [ErS₆ octahedron, angles 86 to 94°]", "Y": "6 S at 2.75 Å [YS₆ octahedron, angles 86 to 94°]", "S1": "2 Er at 2.73 Å, 1 Y at 2.75 Å and 3 K (1 at 3.14 and 2 at 3.16 Å)", "S2": "2 Er at 2.73 Å, 1 Y at 2.75 Å and 3 K (1 at 3.15 and 2 at 3.16 Å)"}, "shortest_distances_of_other_pairs_Å": {"K–K": 3.98, "Er–Er": 3.99, "Er–Y": 3.99}, "lowest_mixture_of_other_formulas": [{"formula": "KErS2", "space_group": "R-3m", "share_of_atoms": 0.667, "formation_energy_eV_per_atom": -2.207, "structure_is_from": "the Materials Project"}, {"formula": "KYS2", "space_group": "R-3m", "share_of_atoms": 0.333, "formation_energy_eV_per_atom": -2.206, "structure_is_from": "the Materials Project"}], "energy_above_that_mixture_meV_per_atom": 0}, "structure": {"cell": {"a": 6.916, "b": 11.981, "c": 7.62, "beta": 107.62}, "sites": [["K", "2a", 0, 0, 0], ["K", "4g", 0, 0.3338, 0], ["Er", "4h", 0, 0.1667, 0.5], ["Y", "2d", 0, 0.5, 0.5], ["S", "4i", 0.2316, 0, 0.7029], ["S", "8j", 0.2357, 0.332, 0.7031]], "relaxed_in": "r²SCAN+rVV10", "before_relaxation": {"source": "a calculated one from the Alexandria database", "space_group": "C2/m", "cell": {"a": 6.98, "b": 12.091, "c": 7.723, "beta": 107.53}, "sites": [["K", "2a", 0, 0, 0], ["K", "4g", 0, 0.3337, 0], ["Er", "4h", 0, 0.1667, 0.5], ["Y", "2d", 0, 0.5, 0.5], ["S", "4i", 0.2311, 0, 0.7008], ["S", "8j", 0.2349, 0.3321, 0.7008]]}}, "notes_on_the_results": {"notes": ["Through its 6 S, Er shares edges with 3 Er and 3 Y. Through its 6 S, Y shares edges with 6 Er. That count leaves out K.", "No moments survive from a start with parallel spins.", "The band gap is indirect, from Γ to the zone-boundary point k = (0, 1, 0). The least direct gap lies at a point near k = (0, 0.89, 0). Here k is in the reciprocal axes of the conventional cell."], "on_the_method": {"known_error": "On compounds with a large volume per atom in our tests, it missed measured formation enthalpies by 0.06 eV per atom and volumes by 1.7% on average. Its competing phases and elements may have used any of our builds. Put on one zero, their energies agreed within 0.13 meV per atom in nine of ten, but about one magnetic run in fifty ended in another state."}}, "run_times": {"relaxation_and_ground_state": ["The learned potential PET-OMat, first guess at the structure, which DFT may not use (12 atoms): 8 s on 4 vCPUs (AMD EPYC).", "Our DFT code, r²SCAN+rVV10 single point (12 atoms, 32 k-points, spin-polarised): 27 s on 4 vCPUs (Intel Xeon).", "Our DFT code, r²SCAN+rVV10 single point (12 atoms, 180 k-points): 5 s on 16 vCPUs (AMD EPYC).", "Our DFT code, r²SCAN+rVV10 relaxation (12 atoms, 32 k-points, 5 steps): 4 s on 16 vCPUs (AMD EPYC).", "Our DFT code, r²SCAN+rVV10 single point with band energies (12 atoms, 40 k-points, bands at 76 k-points): 5 s on 16 vCPUs (AMD EPYC).", "Our DFT code, r²SCAN+rVV10 single point with band energies, 2 runs (12 atoms, 40 k-points): 14 s (bands at 27 k-points) and 17 s (bands at 18 k-points) on 4 vCPUs (Intel Xeon).", "Together these used 8.1 vCPU-minutes."]}}